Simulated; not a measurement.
{"title": "HF breaking the last Si–Si back bond of (*Si)SiBr₃, on Si(111), with one H on each top Si atom", "sort": "cleavage of the last back bond", "process": "chemical etching, by neutral molecules or atoms in a vacuum, with no ions, light or solvent", "equation": "(*Si)SiBr₃ + HF(g) → *SiH + SiBr₃F(g)", "notation": "A star marks an atom that is bound to the rest of the solid, a dot a dangling bond, and (g) one molecule or atom in the gas.", "surface": "Si(111), with one H on each top Si atom. In place of one H, a further Si atom with Br, Br and Br was bound to the surface.", "molecules": ["HF, hydrogen fluoride"], "series": [{"series": "A molecule breaks one of a surface atom's bonds (the proton's relay: none; the surface: Si(111), with one H on each top Si atom; the site: 1; the bond: to *Si (a back bond); the atom's end groups: Br₃; the atom's bonds to the solid: 1; the added atom: Si)", "what_changes": "the etchant", "here": "HF"}, {"series": "A molecule breaks one of a surface atom's bonds (the etchant: HF; the surface: Si(111), with one H on each top Si atom; the site: 1; the bond: to *Si (a back bond); the atom's end groups: Br₃; the atom's bonds to the solid: 1; the added atom: Si)", "what_changes": "the proton's relay", "here": "none"}, {"series": "A molecule breaks one of a surface atom's bonds (the etchant: HF; the proton's relay: none; the surface: Si(111), with one H on each top Si atom; the site: 1; the bond: to *Si (a back bond); the atom's bonds to the solid: 1; the added atom: Si)", "what_changes": "the atom's end groups", "here": "Br₃"}], "method": {"slab": "The slab was cut from the bulk crystal, with 3 bilayers and an H-capped back. The lowest bilayer and its H are held. For this record DFT relaxed all but the 27 held atoms of the slab's 75 (Si₅₅H₁₇Br₃), in a periodic cell of 11.53 by 11.53 Å at 120° (1.15 nm²) that is 27.5 Å high. The cell's sides and the held atoms' places were set beforehand, with our DFT code, another plane-wave PAW code.", "dft": "Plane-wave PAW DFT in VASP 6.6.1, with a cutoff of 500 eV, a 2×2 mesh of k-points shifted from Γ by 0.5 and 0.5 of a step, Gaussian smearing of 0.01 eV and a dipole correction. Each gas is one molecule in a box, at the same cutoff. The PAW datasets are VASP's Br_GW, F_GW_new, H_GW and Si, whose projectors are applied in real space on slabs. Structures were converged on r²SCAN+rVV10's own forces, to 0.03 eV/Å unless a doubt says otherwise, by our optimiser, in which a learned potential only chooses the next point. Each energy is then a single point from a fresh start, with its total moment held at a whole number. Where a closed shell on a slab had orbitals that polarise easily, or a narrow gap, a start with opposed moments was tried too, and a triplet if that won, if the gap was narrow or, in r²SCAN+rVV10, if one atom had filled and empty levels close together. A molecule with a small gap was tried at other total moments. Other methods began from r²SCAN+rVV10's moments, and on a slab kept an open shell's total. The lowest state is given, and that search can miss a lower one. The values in HSE06-D3(BJ), rev-vdW-DF2 and RPBE are such single points on r²SCAN+rVV10's structures, and not those methods' own minima or saddles. RPBE has no dispersion term, so can put a state that dispersion binds, as it does a large adsorbed molecule, far too high. Short launches in RPBE start each run, seed its spins, and print the charges of r²SCAN+rVV10's orbitals, which they then hold still. Their energies and forces, of which VASP can warn, aren't used. HSE06's exact exchange is on VASP's coarser grid (PRECFOCK = Fast), which by an estimate puts about 1% of such cases off by 0.02 to 0.05 eV, or over 10% of a small value.", "search": "Paths were searched with the potential PET-MAD (PET-MAD-S 1.6, learned from r²SCAN without spin), with D3(BJ) added. From 1 choice of reacting atoms it relaxed 305 poses with the bonds half made, tried to climb from 25 of them to saddles, and drove the bonds from 30 other starts, and found 14 paths, repeats included. 4 of the lowest paths were then tried in DFT. A path, or another reaction altogether, may exist. Beside those counts, a second search from 33 new starts, with another learned potential, offered DFT two further paths. The lowest product was also sought by a second search, from new starts.", "zero_point_terms": "They are harmonic, from the vibrations of 10 atoms at and around the reacting bonds, with all the others held. DFT's are from central differences of 0.03 Å, which soften the turning of an X–H, so that a free H₂'s or HF's reads up to about 200i cm⁻¹. "}, "known_errors": ["Where 17 saddles from the same search were set against experiments, mostly for small molecules on silicon and metals, r²SCAN+rVV10's energy from the gas was off by 0.38 eV on average (70% of their mean size), and too low in 16. Against seven measured activation energies of eliminations from silanes, halodisilanes and germanes in the gas, r²SCAN+rVV10 with zero-point terms was off by 0.18 eV on average (8%), and missed our mark on the changes between like reactions (0.28 eV off, or about 100% of their mean size). On those molecules ωB97M-V (7%) and CCSD(T) (5%) met our marks. The highest step of one atom's removal didn't predict the measured activation energies of eight whole etches of Si and SiO₂, and missed our mark. Three of those, all by halogens or their atoms, had a stage for which no path to a stable product was found, and the other five were off by 0.8 eV on average (about 80%). These checks, and any counts of repeated searches, are from calculations in our DFT code, another code. The quickest 26 of 28 steps that were searched afresh in both codes had the same sort of outcome, though in one a search found only a part of the path. Their r²SCAN+rVV10 barriers and other energies differed by a mean 0.018 eV (under 2%), and by at most 0.05 eV but for two reaction energies (0.13 and 0.28 eV), whose searches probably found different products. The other 2 weren't compared.", "In a random 44 steps with a whole barrier, a harder search from another seed moved that by a mean 0.04 eV (3%), and lowered no highest saddle by over 0.05 eV, but in two it found only a barrier 0.3 or 0.5 eV (5 or 48%) higher. Of eight with a partial or stray path, it lowered one by 1.05 eV (75% of those barriers' mean). Of 11 with no barrier, it gave a saddle in one. ", "Energies are electronic ones, extrapolated to no smearing, with no zero-point, thermal or entropy terms and no spin–orbit coupling. They hold for this slab and coverage, and the slab's size wasn't varied for this case."], "reacting_bonds": {"mechanism_searched": "The reacting Si atom gains F, and the Si atom from which it parts gains H.", "where_the_product's_search_began": "directly", "bonds_to_form": ["Si72–F76", "Si46–H77"], "bonds_to_break": ["F76–H77", "Si72–Si46"]}, "outcome": "No path for this step was found, so the barrier is unknown. The search ended thus: “It reacted in another way first.” The product is the lowest that a separate search with the potential found, relaxed by DFT.", "values": [{"quantity": "barrier", "definition": "No path was found.", "eV": null}, {"quantity": "adsorption energy", "definition": "The energy of the adsorbed complex less that of the reactants apart. It's negative where the gas binds, before it reacts. Only places near the reacting sites were searched.", "eV": {"r²SCAN+rVV10": -0.24, "HSE06-D3(BJ)": -0.19, "rev-vdW-DF2": -0.21, "RPBE": -0.03}, "agreement": "The slab's 3 methods with dispersion agree on the sign, and span 0.05 eV, or 21% of r²SCAN+rVV10's value.", "zero_point_term_to_add_eV": {"r²SCAN+rVV10": 0.04}}, {"quantity": "reaction energy", "definition": "The energy of the products apart less that of the reactants apart. It's negative where the step releases energy.", "eV": {"r²SCAN+rVV10": -0.95, "HSE06-D3(BJ)": -0.44, "rev-vdW-DF2": -0.69, "RPBE": -1.46}, "agreement": "The slab's 3 methods with dispersion agree on the sign, and span 0.51 eV, or 54% of r²SCAN+rVV10's value. RPBE, without dispersion, has the same sign as r²SCAN+rVV10.", "zero_point_term_to_add_eV": {"r²SCAN+rVV10": 0.02}}], "states": {"about": "All of these are r²SCAN+rVV10's, unless a key names another method. An atom's number is its place in the cell, and a bonded neighbour is any atom within about 1.3 times the sum of the covalent radii, which at a saddle can be a mere contact. Energies count from the surface before the step, with any arriving gas far away. Stiff vibrations are the harmonic ones above 1300 cm⁻¹, of the atoms around the reacting bonds alone. A slab's gap and edges are those of the whole thin slab at its k-points, surface states and underside included, so they aren't the material's own. Those points omit Γ, so they can overstate even the slab's gap, and serve only to compare states. Where a molecule has no bound empty level, its LUMO is a state of its box. The dipole is the whole cell's, and is positive where its positive end is on top. Bader's charges are left out where their basins were doubtful, and on a slab with covalent bonds between like atoms, where their signs can mislead. Hirshfeld's are on another scale, and are usually several times smaller. ", "in_order": [{"state": "the surface before the step", "is": "a minimum", "lengths_Å": {"Si72–Si46": 2.36}, "bonded_neighbours_Å": {"Si46": "Si43 2.36, Si72 2.36, Si37 2.36, Si45 2.36", "Si72": "Br73 2.22, Br74 2.22, Br75 2.22, Si46 2.36"}, "hirshfeld_charges_e": {"Si46": -0.01, "Si72": 0.21}, "gap_eV": {"r²SCAN+rVV10": 1.43, "HSE06-D3(BJ)": 1.85}, "band_edges_from_the_vacuum_eV": {"r²SCAN+rVV10": {"highest_filled": -5.34, "lowest_empty": -3.91}, "HSE06-D3(BJ)": {"highest_filled": -5.59, "lowest_empty": -3.74}}, "dipole_e_Å": -0.18}, {"state": "the arriving gas", "is": "a molecule of HF", "lengths_Å": {"F76–H77": 0.92}, "stiff_vibrations_per_cm": [4055], "bonded_neighbours_Å": {"F76": "H77 0.92", "H77": "F76 0.92"}, "hirshfeld_charges_e": {"F76": -0.22, "H77": 0.22}, "homo_lumo_gap_eV": {"r²SCAN+rVV10": 9.72, "HSE06-D3(BJ)": 10.73}}, {"state": "the adsorbed complex", "is": "a minimum off the path, the lowest that was found with the gas whole, which may lie at another site", "energy_eV": -0.24, "lengths_Å": {"F76–H77": 0.93, "H77–Br74": 2.44, "F76–Br74": 3.37}, "stiff_vibrations_per_cm": [3818], "bonded_neighbours_Å": {"Br74": "Si72 2.25", "F76": "H77 0.93", "H77": "F76 0.93"}, "hirshfeld_charges_e": {"Br74": -0.02, "F76": -0.2, "H77": 0.13}, "gap_eV": {"r²SCAN+rVV10": 1.43, "HSE06-D3(BJ)": 1.86}, "dipole_e_Å": -0.19}, {"state": "the surface after the step", "is": "a minimum", "lengths_Å": {"Si46–H77": 1.49}, "stiff_vibrations_per_cm": [2145], "bonded_neighbours_Å": {"Si46": "H77 1.49, Si37 2.34, Si45 2.35, Si43 2.35", "H77": "Si46 1.49"}, "hirshfeld_charges_e": {"Si46": 0.06, "H77": -0.07}, "gap_eV": {"r²SCAN+rVV10": 1.43, "HSE06-D3(BJ)": 1.85}, "band_edges_from_the_vacuum_eV": {"r²SCAN+rVV10": {"highest_filled": -5.05, "lowest_empty": -3.62}, "HSE06-D3(BJ)": {"highest_filled": -5.29, "lowest_empty": -3.44}}, "dipole_e_Å": 0.0}, {"state": "the leaving gas", "is": "a molecule of SiBr₃F", "lengths_Å": {"Si72–F76": 1.58}, "bonded_neighbours_Å": {"Si72": "F76 1.58, Br73 2.18, Br75 2.18, Br74 2.18", "F76": "Si72 1.58"}, "hirshfeld_charges_e": {"Si72": 0.36, "F76": -0.18}, "homo_lumo_gap_eV": {"r²SCAN+rVV10": 5.86, "HSE06-D3(BJ)": 6.56}}]}, "structures": {"about": "Positions in Å of the reacting groups and the atoms that hold them, with the vacuum along +z. The minima and saddles are r²SCAN+rVV10's. The slab is periodic in its plane, so two bonded atoms may be printed a cell apart.", "the surface before the step": "Si37 5.78 5.56 13.80; Si43 1.92 5.55 13.80; Si45 3.85 2.21 13.81; Si46 3.85 4.44 14.57; Si72 3.85 4.44 16.92; Br73 3.84 6.49 17.77; Br74 2.07 3.40 17.76; Br75 5.63 3.41 17.76", "the surface after the step": "Si37 5.77 5.55 13.76; Si43 1.92 5.55 13.76; Si45 3.85 2.22 13.76; Si46 3.85 4.44 14.52; H77 3.85 4.44 16.02"}, "run_times": ["relaxations with the learned potential PET-MAD and D3(BJ) (75 atoms): 36 s on 8 vCPUs (AMD EPYC).", "r²SCAN+rVV10 relaxation in VASP, with the learned potential PET-MAD choosing the steps, 2 runs (75 atoms): 416 to 615 s each on 16 vCPUs (AMD EPYC).", "r²SCAN+rVV10 single point in VASP, after a rough start in RPBE, 13 runs (72 to 77 atoms): 223 to 570 s each on 32 vCPUs (AMD EPYC, Intel Xeon).", "search for the step's paths with the learned potential PET-MAD and D3(BJ), 2 runs (77 atoms): 2,149 to 2,511 s each on 16 vCPUs (AMD EPYC, Intel Xeon).", "starts for a second search with the learned potential PET-MAD and D3(BJ), 2 runs (77 atoms): 114 to 247 s each on 8 vCPUs (AMD EPYC, Intel Xeon).", "searches for saddles and their ends with a learned potential, and not DFT, 2 runs (77 atoms): 66 to 72 s each on one shared H100.", "single points on a second search's paths with the learned potential PET-MAD and D3(BJ), 2 runs (77 atoms): 40 to 84 s each on 4 vCPUs (AMD EPYC, Intel Xeon).", "r²SCAN+rVV10 relaxation in VASP, with the learned potential PET-MAD choosing the steps, 11 runs (72 to 77 atoms): 161 to 859 s each on 32 vCPUs (AMD EPYC, Intel Xeon).", "r²SCAN+rVV10 relaxation of a molecule in VASP, with the learned potential PET-MAD choosing the steps, 3 runs (2 to 5 atoms): 112 to 141 s each on 8 vCPUs (AMD EPYC).", "r²SCAN+rVV10 single point of a molecule in VASP, after a rough start in RPBE, 3 runs (2 to 5 atoms): 94 to 129 s each on 8 vCPUs (AMD EPYC, Intel Xeon).", "r²SCAN+rVV10 search for saddles and their ends in VASP, with the learned potential PET-MAD choosing the steps, 2 runs (77 atoms): 21,646 to 32,829 s each on 32 vCPUs (AMD EPYC, Intel Xeon).", "search for the lowest product with the learned potential PET-MAD and D3(BJ) (77 atoms): 134 s on 16 vCPUs (AMD EPYC).", "first guesses at the step's saddles with the learned potential PET-MAD and D3(BJ) (77 atoms): 316 s on 16 vCPUs (AMD EPYC).", "relaxations with a learned potential, and not DFT (72 atoms): 16 s on one shared H100.", "checks of the proposed structures with the learned potential PET-MAD and D3(BJ) (77 atoms): 23 s on 8 vCPUs (AMD EPYC).", "rev-vdW-DF2 single point of a molecule in VASP, after a rough start in RPBE, 2 runs (2 to 5 atoms): 34 to 46 s each on 8 vCPUs (AMD EPYC).", "RPBE single point of a molecule in VASP, after a rough start in RPBE, 2 runs (2 to 5 atoms): 20 to 21 s each on 8 vCPUs (AMD EPYC).", "HSE06-D3(BJ) single point of a molecule in VASP, after a rough start in RPBE, 2 runs (2 to 5 atoms): 30 to 38 s each on 8 vCPUs (AMD EPYC).", "rev-vdW-DF2 single point in VASP, after a rough start in RPBE, 4 runs (72 to 77 atoms): 188 to 327 s each on 16 vCPUs (AMD EPYC, Intel Xeon).", "RPBE single point in VASP, after a rough start in RPBE, 4 runs (72 to 77 atoms): 131 to 243 s each on 16 vCPUs (AMD EPYC, Intel Xeon).", "HSE06-D3(BJ) single point in VASP, after a rough start in RPBE, 4 runs (72 to 77 atoms): 519 to 1,750 s each on 32 vCPUs (AMD EPYC, Intel Xeon).", "r²SCAN+rVV10 force constants by finite differences in VASP, 4 runs (72 to 77 atoms): 2,504 to 6,455 s each on 32 vCPUs (AMD EPYC).", "r²SCAN+rVV10 force constants by finite differences in VASP, 2 runs (2 to 5 atoms): 263 to 1,189 s each on 8 vCPUs (AMD EPYC, Intel Xeon)."]}